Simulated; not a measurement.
{"material": "amorphous HfSiO₄", "defect": "Mn in place of Si", "method": "These results are calculated by density functional theory, in the hybrid HSE06 unless a key names another functional. The film is modelled by 6 periodic cells, with no surface, which were chosen from 8 for a low energy, a wide gap and few dangling bonds. First the learned potential PET-MAD-S 1.6 quenched them from the melt at about 70 K/ps, with springs to keep hot anions from pairing. r²SCAN then aged each by keeping whichever of over 100 local disturbances lowered it, and r²SCAN+rVV10 relaxed it to zero stress. Plain r²SCAN then relaxed its atoms once more. Each site is a random Si atom of a cell. The film only relaxes about the defect, and isn't melted or annealed with it, so an impurity that was there during growth may be bonded otherwise. Our plane-wave PAW DFT code relaxed each charge at fixed volume and spin, first in r²SCAN (500 eV) from distorted starts and from the neighbouring charges' structures, and then in HSE06 (450 eV) from the best of those, at Γ. Spin–orbit coupling and zero-point motion are left out. Charged cells have Kumagai and Oba's correction, and vertical levels that of Gake et al., both in our own code, with the film's dielectric constants from perturbation theory in r²SCAN, at Γ in one to three of its cells.", "known_error": "In our tests, mostly on vacancies, H and main-group guests in oxides and nitrides, a site's thermodynamic level in HSE06 moved by 0.05 eV in VASP at the same structures (root mean square), by 0.2 in a cell four times as large, and by 0.2 with 60% more starts, which moved a mean of six sites by 0.1. Most hardly moved, and a few by 1 eV or more. Those starts moved HSE06's vertical levels by 0.4 eV, and formation energies in both HSE06 and r²SCAN by 0.2, apart from two sites in Si₃N₄. Where we compared them, HSE06's gaps of such cells lay from about 1.5 eV under measured ones (SiO₂ and AlN) to about 1 over (Nb₂O₅), so whether a level near an edge is in a real film's gap isn't settled.", "check_against_measurements": "In HSE06, eleven vertical levels in amorphous oxides were 0.9 eV from measured absorption, photoemission and detrapping energies (root mean square), which misses our bar of 0.6, though an absorption also has the attraction that these leave out. The error in a change was 1.2 eV, against 2.1 for predicting none. HSE06's thermodynamic levels in two silicate glasses failed against redox potentials in melts: under 80% of pairs were in order, and changes were worse than predicting none. A melt compensates each charge and these cells don't, and the errors follow the defect's charge, by about 1 eV for each unit.", "definitions": "A level is the Fermi level at which two relaxed charges are equal in energy, whatever barrier lies between them. A vertical level keeps the atoms of its first charge, and has no attraction between electron and hole. Each method's edges are its own highest filled and lowest empty levels of the same cell with nothing added. They can be tail states, and they and the film's own traps can lie on the miscoordinated atoms that a fast quench leaves. U is the level at which a charge gains an electron less that at which it loses one. It is given only at sites where every carrier is on or beside the defect, and the spin on the Mn changes in both steps with no bond between anions made or broken, so its mean needn't be the difference of the mean levels. A carrier counts as spread if under about half of it lies in a sphere of 15 atoms' volume. So small a cell can't hold a shallow, hydrogen-like state. A state with no unpaired electron is spin-restricted. Each method has its own state of each charge, which is the lowest that it found, except that one with a spread carrier has to be 0.7 eV lower to count, and one with a carrier trapped elsewhere 0.5 eV. Charges that weren't tried can be lower, as the film itself can trap further carriers. A bond is any contact within 0.45 Å of the covalent radii's sum that no third atom bridges at over 80°. Formation energies have the Fermi level at the method's own valence edge, and exchange atoms with δ-Mn and Si. They leave out what the glass itself gained, where undoing the defect shows a gain. If the Mn held all the change, its formal valence would be the charge plus 4.", "charges_tried": ["+1", "0", "−1", "−2"], "sites": 6, "levels": [{"charges": "+1/0", "above_valence_edge_in_hse06_ev": {"mean": 1.1, "standard_deviation": 0.39, "sites": 6}, "below_conduction_edge_in_hse06_ev": {"mean": 4.84, "standard_deviation": 0.42, "sites": 6}, "above_valence_edge_by_site_in_hse06_ev": [1.79, 0.73, 1.2, 1.08, 0.73, 1.06], "above_valence_edge_in_r2scan_ev": {"mean": 0.84, "standard_deviation": 0.38, "sites": 6}}, {"charges": "0/−1", "above_valence_edge_in_hse06_ev": {"mean": 2.07, "standard_deviation": 0.6, "sites": 6}, "below_conduction_edge_in_hse06_ev": {"mean": 3.87, "standard_deviation": 0.64, "sites": 6}, "above_valence_edge_by_site_in_hse06_ev": [3.0, 1.62, 2.11, 2.02, 1.28, 2.42], "above_valence_edge_in_r2scan_ev": {"mean": 1.78, "standard_deviation": 0.6, "sites": 6}}, {"charges": "−1/−2", "above_valence_edge_in_hse06_ev": {"mean": 3.47, "standard_deviation": 0.65, "sites": 6}, "below_conduction_edge_in_hse06_ev": {"mean": 2.47, "standard_deviation": 0.68, "sites": 6}, "above_valence_edge_by_site_in_hse06_ev": [4.32, 3.13, 3.56, 3.59, 2.4, 3.81], "above_valence_edge_in_r2scan_ev": {"mean": 2.99, "standard_deviation": 0.62, "sites": 6}}], "vertical_levels": [{"from_charge": "+1", "to_charge": "0", "above_valence_edge_in_hse06_ev": {"mean": 2.81, "standard_deviation": 0.34, "sites": 6}, "below_conduction_edge_in_hse06_ev": {"mean": 3.12, "standard_deviation": 0.38, "sites": 6}, "above_valence_edge_by_site_in_hse06_ev": [3.38, 2.34, 2.79, 2.76, 2.9, 2.72]}, {"from_charge": "0", "to_charge": "+1", "above_valence_edge_in_hse06_ev": {"mean": -0.11, "standard_deviation": 0.25, "sites": 5}, "below_conduction_edge_in_hse06_ev": {"mean": 6.03, "standard_deviation": 0.26, "sites": 5}, "above_valence_edge_by_site_in_hse06_ev": [0.31, null, -0.15, -0.17, -0.15, -0.37], "notes_on_hse06": ["At 1 of the 6 sites there is no value, as a carrier lay away from the defect, the orbital nearest the gap wasn't the defect's, the changed state wasn't found on it, or a calculation failed. The mean leaves such sites out.", "At 4 of the 6 sites it lies within the valence band."]}, {"from_charge": "0", "to_charge": "−1", "above_valence_edge_in_hse06_ev": {"mean": 3.88, "standard_deviation": 0.44, "sites": 6}, "below_conduction_edge_in_hse06_ev": {"mean": 2.06, "standard_deviation": 0.49, "sites": 6}, "above_valence_edge_by_site_in_hse06_ev": [4.6, 3.42, 3.7, 3.63, 3.73, 4.21]}, {"from_charge": "−1", "to_charge": "0", "above_valence_edge_in_hse06_ev": {"mean": 0.7, "standard_deviation": 0.53, "sites": 5}, "below_conduction_edge_in_hse06_ev": {"mean": 5.24, "standard_deviation": 0.57, "sites": 5}, "above_valence_edge_by_site_in_hse06_ev": [1.52, 0.05, 0.68, 0.63, null, 0.62], "notes_on_hse06": ["At 1 of the 6 sites there is no value, as a carrier lay away from the defect, the orbital nearest the gap wasn't the defect's, the changed state wasn't found on it, or a calculation failed. The mean leaves such sites out."]}, {"from_charge": "−1", "to_charge": "−2", "above_valence_edge_in_hse06_ev": {"mean": 5.31, "standard_deviation": 0.78, "sites": 6}, "below_conduction_edge_in_hse06_ev": {"mean": 0.63, "standard_deviation": 0.8, "sites": 6}, "above_valence_edge_by_site_in_hse06_ev": [6.32, 4.81, 5.49, 5.72, 4.07, 5.46], "notes_on_hse06": ["At 1 of the 6 sites it lies within the conduction band."]}, {"from_charge": "−2", "to_charge": "−1", "above_valence_edge_in_hse06_ev": {"mean": 1.66, "standard_deviation": 0.57, "sites": 6}, "below_conduction_edge_in_hse06_ev": {"mean": 4.28, "standard_deviation": 0.6, "sites": 6}, "above_valence_edge_by_site_in_hse06_ev": [2.13, 1.0, 1.84, 1.88, 0.89, 2.19]}], "u_by_charge_in_hse06_ev": {"0": {"mean": 0.98, "standard_deviation": 0.28, "sites": 6}, "−1": {"mean": 1.4, "standard_deviation": 0.16, "sites": 6}}, "states_in_hse06": [{"charge": "+1", "sites_by_where_its_carriers_lie": {"on or beside the defect": 6}, "sites_where_it_is_the_lowest_of_the_charges_tried_somewhere_in_the_gap": 6, "sites_by_unpaired_electrons": {"2": 6}, "sites_by_element_with_most_spin": {"Mn": 6}, "spin_on_the_added_Mn_where_the_state_has_unpaired_electrons": {"mean": 1.75, "standard_deviation": 0.05, "sites": 6}, "bonds_of_the_added_Mn": {"O": {"mean_number": 4.0, "mean_length_angstrom": 1.67}}, "formation_energy_in_r2scan_ev": {"mean": 3.61, "standard_deviation": 0.23, "sites": 6}}, {"charge": "0", "sites_by_where_its_carriers_lie": {"on or beside the defect": 6}, "sites_where_it_is_the_lowest_of_the_charges_tried_somewhere_in_the_gap": 6, "sites_by_unpaired_electrons": {"3": 6}, "sites_by_element_with_most_spin": {"Mn": 6}, "spin_on_the_added_Mn_where_the_state_has_unpaired_electrons": {"mean": 2.76, "standard_deviation": 0.06, "sites": 6}, "bonds_of_the_added_Mn": {"O": {"mean_number": 4.3, "mean_length_angstrom": 1.8}}, "formation_energy_in_r2scan_ev": {"mean": 4.45, "standard_deviation": 0.36, "sites": 6}}, {"charge": "−1", "sites_by_where_its_carriers_lie": {"on or beside the defect": 6}, "sites_where_it_is_the_lowest_of_the_charges_tried_somewhere_in_the_gap": 6, "sites_by_unpaired_electrons": {"4": 6}, "sites_by_element_with_most_spin": {"Mn": 6}, "spin_on_the_added_Mn_where_the_state_has_unpaired_electrons": {"mean": 3.7, "standard_deviation": 0.04, "sites": 6}, "bonds_of_the_added_Mn": {"O": {"mean_number": 4.2, "mean_length_angstrom": 1.9}}, "formation_energy_in_r2scan_ev": {"mean": 6.23, "standard_deviation": 0.92, "sites": 6}}, {"charge": "−2", "sites_by_where_its_carriers_lie": {"on or beside the defect": 6}, "sites_where_it_is_the_lowest_of_the_charges_tried_somewhere_in_the_gap": 6, "sites_by_unpaired_electrons": {"5": 6}, "sites_by_element_with_most_spin": {"Mn": 6}, "spin_on_the_added_Mn_where_the_state_has_unpaired_electrons": {"mean": 4.63, "standard_deviation": 0.03, "sites": 6}, "bonds_of_the_added_Mn": {"O": {"mean_number": 4.0, "mean_length_angstrom": 2.06}}, "formation_energy_in_r2scan_ev": {"mean": 9.22, "standard_deviation": 1.49, "sites": 6}}], "film": {"cells": 6, "atoms_in_a_cell": {"Hf": 18, "O": 72, "Si": 18}, "atoms_of_all_its_cells_by_number_of_bonds_in_r2scan": {"Hf": {"5": 20, "6": 59, "7": 25, "8": 4}, "O": {"2": 219, "3": 196, "4": 17}, "Si": {"4": 107, "5": 1}}, "density_in_r2scan_rvv10_g_per_cm3": 5.42, "static_dielectric_constant_in_r2scan": 9.19, "electronic_dielectric_constant_in_r2scan": 3.09, "gap_in_hse06_ev": 5.94, "gap_in_r2scan_ev": 4.77, "cells_found_to_trap_one_hole_stably_with_nothing_added_in_hse06": "6 of 6", "level_of_that_hole_above_valence_edge_in_hse06_ev": {"mean": 0.82, "standard_deviation": 0.19, "sites": 6}, "cells_found_to_trap_one_electron_stably_with_nothing_added_in_hse06": "6 of 6", "level_of_that_electron_above_valence_edge_in_hse06_ev": {"mean": 5.36, "standard_deviation": 0.13, "sites": 6}}, "run_times": ["a batch of r²SCAN relaxations in our DFT code, 103 runs (108 atoms): 13 to 1,111 s each on 16 vCPUs (AMD EPYC, Intel Xeon).", "a batch of HSE06 relaxations in our DFT code, 37 runs (108 atoms): 50 to 650 s each on 16 vCPUs (AMD EPYC).", "a batch of HSE06 single points in our DFT code, 6 runs (108 atoms): 568 to 4,604 s each on 16 vCPUs (AMD EPYC)."]}